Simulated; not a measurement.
{"formula": "Ba3Al2As4", "space_group": "C2/c", "property": "band gap", "method": {"name": "HSE06, without phonons or spin–orbit coupling, but for the values that name the coupling", "program": "dft", "known_error": "In our tests on 150 semiconductors to which it gave 1 to 4 eV, HSE06 missed the measured gap by 0.3 eV on average, and was up to about 1 eV too narrow in ionic ones."}, "caution": "The crystal's structure or ground state is in some doubt; see the notes after the results.", "values": {"band_gap_eV": 1.62, "gap_type": "direct", "valence_top_at": "Γ", "conduction_bottom_at": "Γ", "least_direct_gap_eV": 1.62, "band_gap_with_spin_orbit_eV": 1.59}, "structure": {"cell": {"a": 13.924, "b": 10.75, "c": 7.174, "beta": 94.4}, "sites": [["Ba", "4e", 0, 0.1002, 0.25], ["Ba", "8f", 0.1282, 0.3713, 0.5705], ["Al", "8f", 0.2057, 0.1231, 0.9334], ["As", "8f", 0.1196, 0.3164, 0.0289], ["As", "8f", 0.1665, 0.0735, 0.5972]], "relaxed_in": "r²SCAN+rVV10", "starting_structure": "a calculated one from the Alexandria database"}, "ground_state": {"method": "r²SCAN+rVV10", "program": "dft", "energy_above_hull_meV_per_atom": 10, "band_gap_eV": 1.3, "magnetic_order": "none"}, "notes_on_the_results": {"notes": ["The gap with spin–orbit coupling is HSE06's, less the 0.03 eV that the coupling takes from the gap in r²SCAN on this structure.", "The remaining notes are on the crystal's structure and ground state.", "The crystal lies 10 meV per atom above another structure of this formula, one from the Materials Project in space group Pnma."]}, "run_times": {"this_property": ["HSE06 single point with band energies (18 atoms, 36 k-points, bands at 3 k-points): 30 s on 32 vCPUs (AMD EPYC).", "r²SCAN single point (18 atoms, 24 k-points): 12 s on 4 vCPUs (AMD EPYC).", "r²SCAN single point (18 atoms, 80 k-points): 11 s on 16 vCPUs (AMD EPYC).", "r²SCAN single point with band energies (18 atoms, 24 k-points, bands at 50 k-points): 14 s on 16 vCPUs (AMD EPYC).", "r²SCAN single point with band energies (18 atoms, 24 k-points, bands at 5 k-points): 16 s on 4 vCPUs (AMD EPYC).", "r²SCAN+SOC single point with band energies (18 atoms, 24 k-points, with a search for the band edges over many further k-points): 27 s on 16 vCPUs (AMD EPYC).", "Together these used 32 vCPU-minutes.", "Of these, the runs added for a study of the band edges with spin–orbit coupling (methods run: r²SCAN, r²SCAN+SOC) used 16 vCPU-minutes.", "A calculation may also rest on runs that weren't added for it."]}}